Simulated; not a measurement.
{"formula": "Bi2GeTe4", "space_group": "R-3m", "property": "refractive index and optical absorption", "method": {"name": "r²SCAN+rVV10 by independent particles, moved to HSE06's gap, without excitons, local fields, phonons or spin–orbit coupling", "program": "dft", "known_error": "In our test on PbTe, whose gap spin–orbit coupling nearly closes, this method falsely made it a solar cell of 28% efficiency."}, "notes": ["Local fields would lower the index and the absorption most for light polarised perpendicular to its layers. In our tests on four layered semiconductors, that index less the one within the layers was 0.2 to 0.6 too high, so a large birefringence may be half the real one, and a small one many times too small or of the wrong sign.", "The onsets share the error of HSE06's gap. In our tests on 56 compounds of Tl, Pb or Bi, HSE06 without spin–orbit coupling missed the measured gap by 0.5 eV on average, and was usually too wide.", "Coordinates of k are in the reciprocal axes of the conventional cell.", "The remaining notes are on the crystal's structure and ground state.", "Without spin–orbit coupling, the gap in r²SCAN+rVV10 of a compound of Pb, Bi or Po can be far wider than the real one, as it is in PbTe and Bi₂Te₃.", "With spin–orbit coupling a gap in r²SCAN+rVV10 is usually too narrow, so it needn't be nearer the real one than the gap without."], "caution": "Some of these results are doubtful; see the notes after them.", "structure": {"cell": {"a": 4.335, "c": 41.924}, "sites": [["Bi", "6c", 0, 0, 0.4225], ["Ge", "3a", 0, 0, 0], ["Te", "6c", 0, 0, 0.1308], ["Te", "6c", 0, 0, 0.294]], "relaxed_in": "r²SCAN+rVV10", "starting_structure": "a calculated one from the Materials Project"}, "values": {"refractive_index_at_long_wavelengths": 5.46, "electronic_permittivity": 29.8, "refractive_index_at_589_nm": 6.51, "refractive_index_at_589_nm_by_polarisation": {"across c": 6.13, "along c": 7.22}, "birefringence_at_long_wavelengths": 0.251, "birefringence_at_589_nm": 1.084, "abbe_number": null, "onset_of_direct_absorption_at_1_per_μm_eV": 1.08, "onset_above_band_gap_eV": 0.08, "onset_of_direct_absorption_at_10_per_μm_eV": 1.37, "direct_absorption_at_589_nm_per_μm": 130, "efficiency_of_an_ideal_solar_cell_0.5_μm_thick_by_direct_absorption_percent": 29.4}, "ground_state": {"method": "r²SCAN+rVV10", "program": "dft", "energy_above_hull_meV_per_atom": 22, "magnetic_order": "none"}, "notes_on_the_results": {"notes": ["Spin–orbit coupling takes much of HSE06's gap, so this spectrum, which lacks it, may be far from the real one.", "Every transition is moved up by 0.17 eV, which makes the least direct gap 1.03 eV, as in HSE06. The band gap in HSE06 is 1.00 eV, and without phonons nothing is absorbed between the two.", "The transition across r²SCAN+rVV10's least direct gap, at the zone-boundary point k = (0, 0, 1.5), is allowed: its Kane energy 2|p|²/m is 7.5 eV, as a mean over polarisations (11 across c and 1.4 along c). That is summed over the 3 transitions within about 0.03 eV of the lowest.", "The polarisations' onsets lie close together: their spread, from where one reaches 1 per μm to where all do, is 0.02 eV.", "Up to 8 eV, the mean ε₂, smoothed, has peaks of 75 at 2.0 eV and 6.2 at 7.3 eV.", "Light of 589 nm lies above the direct gap, so the index there is the real part of a complex one, which we haven't tested and which can change fast with the wavelength. The mean index doesn't rise from 656 nm to 486, where it is 8.00 and 4.00, so it has no Abbe number.", "Sunlight (AM1.5G) offers 48.0 mA/cm² above the band gap of 1.00 eV, of which a film 500 nm thick on a mirror, with no reflection at its front, absorbs 44.8. With only the radiative loss of a perfect absorber with that gap, a film's efficiency would be 29.4%.", "Spin–orbit coupling, which is left out, leaves little or no band gap, and may move the onsets too. A solar cell's efficiency could be far from this one."]}, "run_times": {"this_property": ["HSE06 single point with band energies (7 atoms, 100 k-points, bands at 9 k-points): 42 min on 16 vCPUs (Intel Xeon).", "r²SCAN+rVV10 single point with independent-particle optics, 2 runs (7 atoms, 128 k-points): 15 s (1 k-point for the optics, 13 empty bands) and 5.2 min (40 empty bands) on 4 vCPUs (AMD EPYC).", "Together these used 12 vCPU-hours."]}}